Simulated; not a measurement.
{"formula": "C21H15NO3", "space_group": "P-1", "property": "relaxed structure and formation energy", "method": {"name": "r²SCAN+rVV10", "program": "dft", "known_error": "On molecular and organic crystals with hydrogen in our tests, none with a Hubbard U, it put 14 formation energies 0.1 eV per atom below their measured enthalpies, and made volumes 5% too small, on average. Its competing phases and elements may have used any of our builds. Put on one zero, their energies agreed within 0.13 meV per atom in nine of ten, but about one magnetic run in fifty ended in another state."}, "notes": ["The hull is built from a list of measured and predicted phases of these elements, in the same method. Most of those were relaxed by a learned potential and then loosely by DFT, which in a few left the potential's cell as it was.", "The formation energy leaves out zero-point energy, which matters with so much hydrogen.", "The cohesive energy is relative to free atoms, and not to free molecules.", "An organic compound can lie far above the hull and still keep, since its bonds change only over high barriers.", "The groups are judged by their atoms' distances, and leave out bonds to metals.", "A label such as C1 counts that element's sites, in the structure's order.", "The formation energy is relative to graphite, H₂ molecules, O₂ molecules and N₂ molecules.", "Our list of phases has no other structure of this formula, so none was compared.", "In a crystal of molecules, the gap in r²SCAN+rVV10 was typically 35 to 45% narrower than by G₀W₀ in our tests."], "values": {"formation_energy_eV_per_atom": -0.128, "energy_above_hull_meV_per_atom": 198, "cohesive_energy_eV_per_atom": 5.39, "band_gap_eV": 2.13, "gap_is_direct": true, "least_direct_gap_eV": 2.13, "density_g_per_cm3": 1.48, "volume_Å3_per_atom": 9.24, "magnetic_order": "none", "covalent_groups_of_non_metals_per_formula_unit": {"C21H15NO3": 1}, "dimensions_of_bonding": 0, "is_polar": false, "nearest_neighbours_Å": {"H–O": 1.0, "C–H": 1.08, "C–O": 1.24, "C–N": 1.34, "C–C": 1.37}, "neighbours": {"C1, C2, C5, C9, C11, C12, C13, C14, C16, C17 and C18": "1 H at 1.08 to 1.09 Å and 2 C at 1.37 to 1.42 Å (C–C–C 120 to 122°)", "C3, C6, C7, C8 and C21": "3 C at 1.37 to 1.49 Å", "C4": "2 O at 1.24 and 1.33 Å and 1 C at 1.46 Å", "C10 and C20": "1 N at 1.34 Å and 2 C at 1.42 to 1.44 Å", "C15": "1 O at 1.32 Å and 2 C at 1.41 and 1.43 Å", "C19": "3 H at 1.09 Å and 1 O at 1.44 Å", "H1, H2, H3, H4, H6, H7, H8, H9, H10, H11, H12, H13, H14 and H15": "1 C at 1.08 to 1.09 Å", "H5": "1 O at 1.00 Å, facing 1 O at 1.61 Å (O–H···O 147°)", "O1": "1 C at 1.24 Å", "O2": "2 C at 1.33 and 1.44 Å (115° apart)", "O3": "1 H at 1.00 Å and 1 C at 1.32 Å", "N": "2 C at 1.34 Å (119° apart)"}, "lowest_mixture_of_other_formulas": [{"formula": "C", "share_of_atoms": 0.487}, {"formula": "CH4", "space_group": "I-43m", "share_of_atoms": 0.188, "formation_energy_eV_per_atom": -0.258, "structure_is_from": "the Materials Project"}, {"formula": "NH3·H2O", "space_group": "Pbca", "share_of_atoms": 0.175, "formation_energy_eV_per_atom": -0.675}, {"formula": "H2O", "space_group": "R-3", "share_of_atoms": 0.15, "formation_energy_eV_per_atom": -1.067, "structure_is_from": "the Materials Project"}], "energy_above_that_mixture_meV_per_atom": 198}, "structure": {"cell": {"a": 6.225, "b": 11.279, "c": 11.314, "alpha": 75.84, "beta": 90.33, "gamma": 74.28}, "sites": [["C", "2i", 0.0005, 0.2763, 0.4748], ["C", "2i", -0.0049, 0.9305, 0.1662], ["C", "2i", 0.0388, 0.0002, 0.2451], ["C", "2i", 0.0431, 0.2652, 0.0935], ["C", "2i", 0.0453, 0.4784, 0.677], ["C", "2i", 0.1314, 0.757, 0.8255], ["C", "2i", 0.1329, 0.8801, 0.75], ["C", "2i", 0.1495, 0.4218, 0.3208], ["C", "2i", 0.1512, 0.8185, 0.1591], ["C", "2i", 0.1743, 0.2964, 0.3989], ["C", "2i", 0.1853, 0.6251, 0.5265], ["C", "2i", 0.2081, 0.5016, 0.6017], ["C", "2i", 0.2396, 0.9551, 0.3186], ["C", "2i", 0.3019, 0.8914, 0.6751], ["C", "2i", 0.3104, 0.6499, 0.825], ["C", "2i", 0.3215, 0.4394, 0.2461], ["C", "2i", 0.3529, 0.7753, 0.2305], ["C", "2i", 0.3965, 0.8438, 0.3103], ["C", "2i", 0.3801, 0.1866, 0.0117], ["C", "2i", 0.4849, 0.7849, 0.6724], ["C", "2i", 0.4929, 0.6629, 0.7512], ["H", "2i", 0.0171, 0.1815, 0.5321], ["H", "2i", 0.0602, 0.3841, 0.7353], ["H", "2i", 0.1604, 0.0347, 0.8911], ["H", "2i", 0.1161, 0.7649, 0.0976], ["H", "2i", 0.1884, 0.5392, 0.9389], ["H", "2i", 0.2755, 0.0092, 0.3796], ["H", "2i", 0.3169, 0.6423, 0.4682], ["H", "2i", 0.3038, 0.9834, 0.6177], ["H", "2i", 0.3092, 0.5319, 0.1852], ["H", "2i", 0.3043, 0.2113, 0.9187], ["H", "2i", 0.3553, 0.4253, 0.5983], ["H", "2i", 0.4461, 0.2633, 0.024], ["H", "2i", 0.4746, 0.6884, 0.2237], ["H", "2i", 0.5114, 0.0971, 0.03], ["H", "2i", 0.5526, 0.811, 0.3672], ["O", "2i", 0.0321, 0.3697, 0.0229], ["O", "2i", 0.2175, 0.1649, 0.0978], ["O", "2i", 0.3233, 0.5333, 0.8907], ["N", "2i", 0.3534, 0.197, 0.4012]], "relaxed_in": "r²SCAN+rVV10", "before_relaxation": {"source": "a measured one from the Crystallography Open Database", "space_group": "P-1", "cell": {"a": 6.384, "b": 11.473, "c": 11.661, "alpha": 75.64, "beta": 88.17, "gamma": 74.1}, "sites": [["C", "2i", 0.0009, 0.2822, 0.4727], ["C", "2i", 0.0011, 0.9402, 0.1698], ["C", "2i", 0.03, 0.01, 0.2461], ["C", "2i", 0.0342, 0.2699, 0.0922], ["C", "2i", 0.0421, 0.4802, 0.6777], ["C", "2i", 0.1406, 0.7512, 0.8263], ["C", "2i", 0.1412, 0.8722, 0.75], ["C", "2i", 0.1514, 0.423, 0.3204], ["C", "2i", 0.1562, 0.8306, 0.165], ["C", "2i", 0.1744, 0.3016, 0.3973], ["C", "2i", 0.1813, 0.6226, 0.5295], ["C", "2i", 0.2029, 0.503, 0.6044], ["C", "2i", 0.2163, 0.9667, 0.3187], ["C", "2i", 0.3074, 0.8822, 0.6754], ["C", "2i", 0.3142, 0.6476, 0.8252], ["C", "2i", 0.3227, 0.4403, 0.2469], ["C", "2i", 0.3411, 0.79, 0.2355], ["C", "2i", 0.3715, 0.8573, 0.3128], ["C", "2i", 0.3764, 0.1891, 0.0193], ["C", "2i", 0.4883, 0.7777, 0.673], ["C", "2i", 0.4949, 0.6592, 0.7506], ["H", "2i", 0.0125, 0.204, 0.5236], ["H", "2i", 0.0584, 0.4008, 0.7271], ["H", "2i", 0.1242, 0.0328, 0.879], ["H", "2i", 0.1342, 0.7845, 0.1135], ["H", "2i", 0.223, 0.532, 0.9311], ["H", "2i", 0.2376, 0.0113, 0.3719], ["H", "2i", 0.2942, 0.6368, 0.4804], ["H", "2i", 0.3026, 0.9595, 0.6245], ["H", "2i", 0.3145, 0.5183, 0.1963], ["H", "2i", 0.323, 0.2021, 0.9398], ["H", "2i", 0.3287, 0.4389, 0.6036], ["H", "2i", 0.4232, 0.2601, 0.0257], ["H", "2i", 0.4462, 0.717, 0.2314], ["H", "2i", 0.4972, 0.1153, 0.0384], ["H", "2i", 0.497, 0.8293, 0.3614], ["O", "2i", 0.0236, 0.3682, 0.0204], ["O", "2i", 0.2054, 0.174, 0.1003], ["O", "2i", 0.3304, 0.5318, 0.8905], ["N", "2i", 0.3511, 0.2041, 0.4009]]}}, "measured": ["Measured at an unlisted temperature: a = 6.384 Å, b = 11.473 Å, c = 11.661 Å, α = 75.64°, β = 88.17° and γ = 74.10° (Bhatta et al., Organic & biomolecular chemistry, 2023; COD 7159598). The relaxed volume is 7.0% smaller. In the measured cell, the relaxed fractional coordinates put every atom but H within 0.20 Å of its measured place, and every H within 0.37 Å. A measured place of H is often rough, above all where it was found with X-rays, which hardly see H and put it too near the atom that it is bonded to."], "notes_on_the_results": {"notes": ["DFT reaches this structure both by itself and after a learned potential has taken the relaxation's first steps. No distortion of lower symmetry was looked for, except any that an order of spins or orbitals brings, so the crystal may be unstable against one.", "Its volume ends 7% smaller than in the measured structure from which it began. The calculation leaves out thermal and zero-point expansion.", "The strongest bonds, judged by their lengths, form separate C₂₁H₁₅O₃N groups, and the shortest contact between those is H–H at 2.18 Å. Between atoms other than H it is O–O at 2.77 Å.", "No moments survive from a start with parallel spins.", "The band gap is direct, at the zone-boundary point k = (0.5, 0.5, 0). The conduction bands are as low at the zone-boundary point k = (0.5, 0.5, 0.5), to within 0.01 eV. Here k is in the reciprocal axes of the conventional cell."]}, "run_times": {"relaxation_and_ground_state": ["The learned potential PET-MAD, first guess at the structure, which DFT may not use (80 atoms): 80 s on 4 vCPUs (AMD EPYC).", "r²SCAN+rVV10 single point, 2 runs (80 atoms, 12 k-points, spin-polarised): 9 to 17 s each on 16 vCPUs.", "r²SCAN+rVV10 relaxation, 5 runs (80 atoms): from 9 s (16 k-points, 2 steps) to 58 s (16 k-points, 13 steps) on 16 vCPUs, summing to 3.2 min.", "r²SCAN+rVV10 single point with band energies, 3 runs (80 atoms, 16 k-points): from 16 s (bands at 46 k-points) to 57 s (bands at 89 k-points) on 16 vCPUs, summing to 1.7 min.", "Together these used 91 vCPU-minutes."]}}